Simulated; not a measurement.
{"formula": "EuRhGe3", "space_group": "I4mm", "property": "Mössbauer parameters", "of": {"nucleus": "151Eu"}, "method": {"name": "r²SCAN", "program": "dft", "known_error": "In our tests its isomer shifts missed 26 measured ones by 1.3 mm/s on average, of a range of 14."}, "notes": ["The parameters are for atoms at rest. Velocities are for the γ ray of 21.54 keV. The coupling is eQVzz, for the ground level's tabulated quadrupole moment Q of +903 mb (Stone, IAEA, INDC(NDS)-0833, 2021).", "The isomer shift is against EuF₃, from the density at the nucleus by a straight line that is fitted to the measured shifts of 26 sites. It spreads the shifts of Eu(II) about half as widely again as they are measured. For Eu(III) it has held only in oxides and a fluoride. Beside Cl and Br, r²SCAN left that ion partly divalent, and its shift 4 mm/s too low. We haven't compared this nucleus's calculated couplings with measured ones.", "Spin–orbit coupling is left out, which can move the gradients at and beside Eu. In our tests it moved some heavy elements' by next to nothing, and Bi's in Bi₂Se₃ by over half.", "The gradients are those of the magnetic state, whose order, uneven filling of the orbitals or slight distortion can give a site a gradient or an asymmetry that the structure's symmetry forbids.", "In a metal, Eu that is really trivalent or of intermediate valence can come out too nearly divalent, with a shift that is several mm/s too low.", "The remaining notes are on the crystal's structure and ground state.", "r²SCAN puts Eu's filled 4f levels too high, which narrows the gap of a compound of divalent Eu or closes it, and its volume can be 5% too small.", "r²SCAN can choose the wrong magnetic order in a metal."], "structure": {"cell": {"a": 4.408, "c": 10.053}, "sites": [["Eu", "2a", 0, 0, 0], ["Rh", "2a", 0, 0, 0.3462], ["Ge", "2a", 0, 0, 0.5842], ["Ge", "4b", 0, 0.5, 0.2424]], "relaxed_in": "r²SCAN", "starting_structure": "a calculated one from the Materials Project"}, "values": {"sites": {"Eu": {"isomer_shift_mm_per_s": -9.7, "quadrupole_coupling_mm_per_s": 2.8, "Vzz_1e21_V_per_m2": 2.23, "asymmetry": 0.03, "Vzz_axis": "along c (towards a neighbouring Rh)"}}}, "ground_state": {"method": "r²SCAN", "program": "dft", "energy_above_hull_meV_per_atom": 0, "magnetic_order": "antiferromagnetic"}, "notes_on_the_results": {"notes": ["No hyperfine field is given, since in our tests at Eu and Gd its contact part was 3 to 8 times the whole measured field."]}, "run_times": {"this_property": ["r²SCAN single point with electric field gradients, 2 runs (10 atoms, spin-polarised): 3.7 min (960 k-points) and 8.3 min (2,304 k-points) on 16 vCPUs (AMD EPYC)."]}}